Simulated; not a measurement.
{"series": "The resistivity of foreign atoms on the Si site of TiSi", "what_changes": "the foreign element", "about": "These values are gathered from the members' own records, and the series may have further members that aren't given here. A pair of members is compared in the methods that have both. The methods disagree on it if two put it in opposite orders, each by more than any stated margin, and it's otherwise too close to tell if one is within that margin. Signs are counted likewise. A percentage is null where the mean size is within the margin. Agreement between methods doesn't show that they're right.", "quantities": [{"quantity": "the added resistivity in the dilute limit, in µΩ·cm per at.%, as a mean over directions", "methods_and_checks": ["The cold residual resistivity of a lone relaxed defect, by plane-wave PAW DFT, with no spin–orbit coupling. This method passed its lab check on elemental metals. The main method differed from the measured residual resistivities of 67 solutes and vacancies, in 12 elemental metals, by 30% on average, where our limit for passing is 35%. The 6 vacancies were off by a factor of 1.6 on average (5 too high), and the 12 solutes in cobalt by a factor of 1.6 on average (11 too low). The worst was a magnetic solute, too low by a factor of 4.9 in r²SCAN, but within a quarter in three other functionals. The main method differed from 6 less certain values, among them Ru's only two, by a factor of 2.3 on average. We found no measurement for Rh, Ir or a compound."], "members": [{"member": "H bound to a vacancy on the Si site", "note": "Defects add very much in this crystal, as they do in semimetals. The value is only the slope at vanishing concentration, with the pure, cold crystal's Fermi level. A whole at.% would shift and blur the bands, and may add far less, as it may at room temperature. The small cell's value is 18% higher, so the large one's may not have converged.", "r²SCAN": 74.3, "PBEsol": 66.2, "RPBE": 70.1, "LAK": 74.4}, {"member": "B", "note": "Defects add very much in this crystal, as they do in semimetals. The value is only the slope at vanishing concentration, with the pure, cold crystal's Fermi level. A whole at.% would shift and blur the bands, and may add far less, as it may at room temperature. In LAK the program warns that the defect's disturbance fills the supercell.", "r²SCAN": 6.49, "PBEsol": 6.24, "RPBE": 6.26, "LAK": 6.49}, {"member": "C", "note": "Defects add very much in this crystal, as they do in semimetals. The value is only the slope at vanishing concentration, with the pure, cold crystal's Fermi level. A whole at.% would shift and blur the bands, and may add far less, as it may at room temperature.", "r²SCAN": 7.54, "PBEsol": 7.34, "RPBE": 7.43, "LAK": 7.68}, {"member": "N bound to a vacancy on the Si site", "note": "Defects add very much in this crystal, as they do in semimetals. The value is only the slope at vanishing concentration, with the pure, cold crystal's Fermi level. A whole at.% would shift and blur the bands, and may add far less, as it may at room temperature.", "r²SCAN": 45.7, "PBEsol": 44.3, "RPBE": 45.2, "LAK": 46.5}, {"member": "O bound to a vacancy on the Si site", "note": "Defects add very much in this crystal, as they do in semimetals. The value is only the slope at vanishing concentration, with the pure, cold crystal's Fermi level. A whole at.% would shift and blur the bands, and may add far less, as it may at room temperature.", "r²SCAN": 34.3, "PBEsol": 33.8, "RPBE": 34.3, "LAK": 35.4}, {"member": "F bound to a vacancy on the Si site", "note": "Defects add very much in this crystal, as they do in semimetals. The value is only the slope at vanishing concentration, with the pure, cold crystal's Fermi level. A whole at.% would shift and blur the bands, and may add far less, as it may at room temperature.", "r²SCAN": 91.3, "PBEsol": 85.9, "RPBE": 89.3, "LAK": 93.8}, {"member": "Al", "note": "Defects add very much in this crystal, as they do in semimetals. The value is only the slope at vanishing concentration, with the pure, cold crystal's Fermi level. A whole at.% would shift and blur the bands, and may add far less, as it may at room temperature.", "r²SCAN": 5.38, "PBEsol": 5.22, "RPBE": 5.34, "LAK": 5.54}, {"member": "P", "note": "Defects add very much in this crystal, as they do in semimetals. The value is only the slope at vanishing concentration, with the pure, cold crystal's Fermi level. A whole at.% would shift and blur the bands, and may add far less, as it may at room temperature. The small cell's value is 19% higher, so the large one's may not have converged. In r²SCAN, PBEsol, RPBE and LAK the program warns that the defect's disturbance fills the supercell.", "r²SCAN": 4.2, "PBEsol": 3.98, "RPBE": 4.18, "LAK": 4.4}, {"member": "Co", "note": "Defects add very much in this crystal, as they do in semimetals. The value is only the slope at vanishing concentration, with the pure, cold crystal's Fermi level. A whole at.% would shift and blur the bands, and may add far less, as it may at room temperature. It has a moment only in r²SCAN, and r²SCAN tends to overstate metals' moments.", "r²SCAN": 119.0, "PBEsol": 140.0, "RPBE": 146.0}, {"member": "Ni", "note": "Defects add very much in this crystal, as they do in semimetals. The value is only the slope at vanishing concentration, with the pure, cold crystal's Fermi level. A whole at.% would shift and blur the bands, and may add far less, as it may at room temperature.", "r²SCAN": 117.0, "PBEsol": 101.0, "RPBE": 108.0, "LAK": 122.0}, {"member": "Cu", "note": "Defects add very much in this crystal, as they do in semimetals. The value is only the slope at vanishing concentration, with the pure, cold crystal's Fermi level. A whole at.% would shift and blur the bands, and may add far less, as it may at room temperature. The small cell's value is 20% higher, so the large one's may not have converged.", "r²SCAN": 57.4, "PBEsol": 53.9, "RPBE": 55.7, "LAK": 58.5}, {"member": "Ge", "note": "Defects add very much in this crystal, as they do in semimetals. The value is only the slope at vanishing concentration, with the pure, cold crystal's Fermi level. A whole at.% would shift and blur the bands, and may add far less, as it may at room temperature.", "r²SCAN": 0.935, "PBEsol": 0.851, "RPBE": 0.836, "LAK": 0.852}, {"member": "W", "note": "Defects add very much in this crystal, as they do in semimetals. The value is only the slope at vanishing concentration, with the pure, cold crystal's Fermi level. A whole at.% would shift and blur the bands, and may add far less, as it may at room temperature.", "r²SCAN": 73.8, "PBEsol": 77.8, "RPBE": 74.5, "LAK": 68.9}, {"member": "Pt", "note": "Defects add very much in this crystal, as they do in semimetals. The value is only the slope at vanishing concentration, with the pure, cold crystal's Fermi level. A whole at.% would shift and blur the bands, and may add far less, as it may at room temperature.", "r²SCAN": 134.0, "PBEsol": 118.0, "RPBE": 125.0, "LAK": 140.0}], "agreement": {"margin": 0.1, "PBEsol against r²SCAN": {"on_each_member's_sign": {"agree": 14, "disagree": 0}, "on_each_pair's_order": {"agree": 89, "disagree": 2}, "mean_difference": -1.92, "mean_absolute_difference_as_percent_of_the_mean_size": 10.0, "mean_absolute_difference_in_changes_between_members_as_percent_of_their_mean_size": 16.4}, "RPBE against r²SCAN": {"on_each_member's_sign": {"agree": 14, "disagree": 0}, "on_each_pair's_order": {"agree": 89, "disagree": 2}, "mean_difference": 0.0572, "mean_absolute_difference_as_percent_of_the_mean_size": 7.1, "mean_absolute_difference_in_changes_between_members_as_percent_of_their_mean_size": 12.6}, "LAK against r²SCAN": {"on_each_member's_sign": {"agree": 13, "disagree": 0}, "on_each_pair's_order": {"agree": 78, "disagree": 0}, "mean_difference": 0.932, "mean_absolute_difference_as_percent_of_the_mean_size": 3.4, "mean_absolute_difference_in_changes_between_members_as_percent_of_their_mean_size": 5.2}}}]}